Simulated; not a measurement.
{"formula": "La2Zn2Si", "space_group": "C2/m", "property": "orbital make-up of the electronic states", "method": {"name": "r²SCAN, with Löwdin's projections of the states", "program": "our DFT code", "known_error": "In our tests on 61 crystals, our DFT code and VASP agreed within 0.05 eV on a centre and 1 point on a share nine times in ten, but another choice of orbitals often changes a share by 10 to 60% of itself, and typically moves a centre by 0.1 eV, or by 0.3 for an early metal's d and 0.7 for a metal's p."}, "notes": ["Our DFT code projects the states on free atoms' orbitals, made orthogonal by Löwdin's method, and our own script averages over energy, so counts and shares are approximate.", "A shell's centre is the mean energy of the middle 80% of its filled states, over all its element's atoms, and its marks are the means around their 10% and 90% points. Its count includes its share of the bonds, so a formally empty shell has one too.", "In our tests against measurement (in arXiv:1505.05245 and arXiv:2007.11150), r²SCAN put the d states of Zn and Cd 1.6 to 3.2 eV too high.", "Energies are from the Fermi level, and states are counted down to −12 eV, or −17 for La 5d, Zn 3d and Si 3p. A shell may have gaps between its marks, so its centre is a mean and needn't be a level. Weight in a distant band can pull a mark far out, and the centre too.", "Densities of states are of both spins, and are converged to about 5%, except beside narrow peaks and in dips. Those at the Fermi level are averaged over about 0.1 eV, so beside a steep edge they take in its tail.", "The rest of the states lies in shells that aren't named, such as most elements' outer s, or in no orbital, as between the atoms. Most metals' empty p shells aren't projected on, so their neighbours' counts and shares take in part of that weight.", "The d shell of La is wide enough to take in part of the neighbours' states, so its weight in the filled states and at the Fermi level can be too high.", "The f shell of La is empty in the free atom, so its count is mixed in from other states, and its weight in the filled states and at the Fermi level depends much on the projection."], "structure": {"cell": {"a": 11.547, "b": 4.186, "c": 11.253, "beta": 115.54}, "sites": [["La", "4i", 0.1099, 0, 0.3969], ["La", "4i", 0.2915, 0, 0.8588], ["Zn", "4i", 0.0377, 0, 0.9144], ["Zn", "4i", 0.3852, 0, 0.3813], ["Si", "4i", 0.4337, 0, 0.1837]], "relaxed_in": "r²SCAN", "starting_structure": "a calculated one from the Alexandria database"}, "values": {"filled_shells": {"La 5d": {"electrons_per_atom": 2.4, "centre_eV": -1.61, "lower_mark_eV": -5.7, "upper_mark_eV": -0.2}, "La 4f": {"electrons_per_atom": 0.1, "centre_eV": -1.34, "lower_mark_eV": -4.8, "upper_mark_eV": -0.2}, "Zn 3d": {"electrons_per_atom": 9.9, "centre_eV": -7.25, "lower_mark_eV": -7.7, "upper_mark_eV": -7.0}, "Si 3p": {"electrons_per_atom": 3.4, "centre_eV": -2.25, "lower_mark_eV": -5.3, "upper_mark_eV": -0.8}}, "states_at_the_fermi_level_per_eV_per_atom": 0.73, "mean_states_per_eV_per_atom_in_ranges_from_the_fermi_level": {"−1.5 to 0 eV": 0.7, "−0.3 to 0 eV": 0.78, "0 to 0.3 eV": 0.73, "0 to 1.5 eV": 0.65}, "shares_at_the_fermi_level_percent": {"La 5d": 66, "La 4f": 5, "Si 3p": 4, "Zn 3d": 1, "the rest": 24}, "states_at_the_fermi_level_per_eV_per_atom_of_its_element": {"La 5d": 1.2, "La 4f": 0.086, "Zn 3d": 0.012, "Si 3p": 0.16}}, "ground_state": {"method": "r²SCAN", "program": "our DFT code", "energy_above_hull_meV_per_atom": 46, "magnetic_order": "none"}, "notes_on_the_results": {"notes": ["Within 1.5 eV of the Fermi level the density of states, per eV and atom and averaged over about 0.1 eV, is highest (0.83) at −0.30 eV. It stays above half of that from −2.23 to +1.03 eV, which reaches beyond those 1.5 eV. Within 1.5 eV of the Fermi level it is lowest (0.32) at +1.15 eV."]}, "run_times": {"this_property": ["Our DFT code, r²SCAN single point with density of states (10 atoms, 9×9×9 k-mesh, 17×17×17 k-mesh for the density of states): 2.3 min on 16 vCPUs (AMD EPYC)."]}}